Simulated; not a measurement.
{"formula": "NaCaBeSi2O6F", "space_group": "P2_12_12_1", "property": "effective masses", "method": {"name": "r²SCAN without spin–orbit coupling or phonons, as the bare bands' conductivity masses, averaged over each edge's carriers at 300 K", "program": "The DFT code and BoltzTraP2 26.3.1", "known_error": "We have no test on bands as narrow as its holes', whose masses depend strongly on the functional, and whose real carriers often hop as small polarons, while in our tests the electrons' masses of 12 semiconductors were 8% off HSE06's."}, "notes": ["A carrier's mass is the harmonic mean over directions.", "The distance to the next band is the least at one k-point, among the states within 0.1 eV of the edge.", "Values are capped at 50 mₑ. A heavier mass is only rough, and the interpolation's noise can make it far too light.", "Coordinates of k are in the reciprocal axes of the conventional cell.", "The remaining notes are on the crystal's structure and ground state.", "The gap in r²SCAN is typically 20 to 30% too narrow, by our tests."], "structure": {"cell": {"a": 7.38, "b": 7.401, "c": 9.941}, "sites": [["Na", "4a", 0.1054, 0.183, 0.2454], ["Ca", "4a", 0.0781, 0.1452, 0.7609], ["Be", "4a", 0.1206, 0.8589, 0.5332], ["Si", "4a", 0.0984, 0.8579, 0.0242], ["Si", "4a", 0.2349, 0.4907, 0.9998], ["O", "4a", 0.0784, 0.4119, 0.903], ["O", "4a", 0.0906, 0.8546, 0.8643], ["O", "4a", 0.1011, 0.4141, 0.4107], ["O", "4a", 0.1458, 0.657, 0.0904], ["O", "4a", 0.1779, 0.6622, 0.5949], ["O", "4a", 0.244, 0.992, 0.0901], ["F", "4a", 0.1232, 0.8519, 0.3738]], "relaxed_in": "r²SCAN", "starting_structure": "a measured one from the Crystallography Open Database"}, "values": {"electron_mass_mₑ": 0.51, "electron_masses_by_direction_mₑ": {"along a": 0.49, "along b": 0.5, "along c": 0.54}, "electron_density_of_states_mass_mₑ": 0.5, "effective_density_of_conduction_states_at_300_K_per_cm3": 9e+18, "conduction_bottom_at": "Γ", "distance_to_the_next_conduction_band_eV": 1.31, "hole_mass_mₑ": 9.2, "hole_masses_by_direction_mₑ": {"along b": 5.4, "along a": 8.1, "along c": "over 50"}, "hole_density_of_states_mass_mₑ": 15, "effective_density_of_valence_states_at_300_K_per_cm3": 1.5e+21, "valence_top_at": "near k = (0.29, 0.46, 0.06)", "distance_to_the_next_valence_band_eV": 0.0}, "ground_state": {"method": "r²SCAN", "program": "dft", "energy_above_hull_meV_per_atom": 0, "magnetic_order": "none"}, "notes_on_the_results": {"notes": ["Holes, whose edge lies at a point near k = (0.29, 0.46, 0.06): 5.36 mₑ along b, 8.11 along a and 56 along c, with a harmonic mean of 9.15. Their density-of-states mass, with all bands and valleys, is 15.4 mₑ. Two bands meet at the edge, to within 5 meV."]}, "run_times": {"this_property": ["r²SCAN single point with band energies, 6 runs (48 atoms, 3×3×3 k-mesh): from 13 s (bands at 1 k-point) to 3.5 min (bands at 320 k-points) on 16 vCPUs (AMD EPYC), summing to 11 min.", "BoltzTraP2, band interpolation and Boltzmann transport (48 atoms, 11 bands, 326 irreducible k-points): 4 s on 4 vCPUs (AMD EPYC).", "Together these used 3.0 vCPU-hours."]}}